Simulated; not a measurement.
{"formula": "VO(PO4)", "space_group": "Cc", "property": "spin–orbit splittings at the band edges", "method": {"name": "r²SCAN with spin–orbit coupling", "program": "dft", "known_error": "In our tests on 11 semiconductors with no atom heavier than tellurium, r²SCAN's split-off energies were typically 5% under the measured ones (in Carrier and Wei, arXiv:cond-mat/0403409), while its gaps are usually too narrow, and its spin splittings have had only one test against measurement (Sakano et al., arXiv:1205.3005)."}, "notes": ["The bands, and so the gap, were made self-consistent with spin–orbit coupling, with no atom moved.", "Coordinates of k are in the reciprocal axes of the conventional cell.", "The remaining notes are on the crystal's structure and ground state.", "A crystal with this formula and space group has been made, but this one began from another, predicted structure, and needn't have the same arrangement of atoms.", "In our tests on thirteen oxides of pentavalent V, the gap in r²SCAN was from 13% narrower than the measured one to 30% wider, and more often wider."], "caution": "The crystal's structure or ground state is in some doubt; see the notes after the results.", "values": {"r²SCAN_gap_without_the_coupling_eV": 2.03, "r²SCAN_gap_with_the_coupling_eV": 2.03, "valence_top_at": "zone-boundary point k = (0.5, 0.5, −0.5)", "conduction_bottom_at": "Γ", "valence_spin_splitting_meV": 0, "valence_spin_splitting_coefficient_α_eV_Å": "under 0.05", "conduction_spin_splitting_meV": 0, "conduction_spin_splitting_coefficient_α_eV_Å": "under 0.05"}, "structure": {"cell": {"a": 7.241, "b": 6.946, "c": 7.253, "beta": 116.18}, "sites": [["V", "4a", 0, 0.2307, 0], ["P", "4a", 0.2083, 0.3754, 0.7094], ["O", "4a", 0.0482, 0.4935, 0.0433], ["O", "4a", 0.0989, 0.2445, 0.7982], ["O", "4a", 0.1932, 0.1547, 0.1931], ["O", "4a", 0.3059, 0.2462, 0.6057], ["O", "4a", 0.3739, 0.5044, 0.3789]], "relaxed_in": "r²SCAN", "starting_structure": "a calculated one from the Materials Project"}, "ground_state": {"method": "r²SCAN", "program": "dft", "energy_above_hull_meV_per_atom": 0, "magnetic_order": "none"}, "notes_on_the_results": {"notes": ["Without the coupling, neither edge is a threefold level that lies clear of the other bands, so no split-off energy is given.", "Spins at the valence edge: the band's two branches lie within 1 meV of each other. Near the zone-boundary point k = (0.5, 0.5, −0.5) they have no splitting that is linear in k, or one with a coefficient under 0.05 eV Å.", "Spins at the conduction edge: the band's two branches lie within 1 meV of each other. Near Γ they have no splitting that is linear in k, or one with a coefficient under 0.05 eV Å. The fit gives about 0.006, which is too small to be resolved here.", "The remaining notes are on the crystal's structure and ground state.", "The crystal's relaxation moved far from the starting structure."]}, "run_times": {"this_property": ["r²SCAN+SOC single point with band energies (14 atoms, 75 k-points, with a search for the band edges over many further k-points): 15 s on 16 vCPUs (AMD EPYC)."]}}